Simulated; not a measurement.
{"formula": "Ag4ZnSn", "space_group": "P4/mmm", "property": "Mössbauer parameters", "of": {"nucleus": "119Sn"}, "method": {"name": "r²SCAN", "program": "dft", "known_error": "In our tests its isomer shifts missed 27 measured ones by 0.12 mm/s on average, and its splittings were typically a quarter off, and too large for tin(II)."}, "notes": ["The parameters are for atoms at rest. Velocities are for the γ ray of 23.87 keV. The splitting has the sign of eQVzz, for the excited level's tabulated quadrupole moment Q of −132 mb (Stone, IAEA, INDC(NDS)-0833, 2021).", "The isomer shift is against CaSnO₃ or SnO₂, from the density at the nucleus by a straight line that is fitted to the measured shifts of 27 sites. How well it ranks similar crystals hasn't been tested.", "Spin–orbit coupling is left out, which can move the gradients at and beside Sn. In our tests it moved some heavy elements' by next to nothing, and Bi's in Bi₂Se₃ by over half.", "The remaining notes are on the crystal's structure and ground state.", "r²SCAN puts grey tin, the reference for Sn, about 0.1 eV per atom too far below white tin, the metal (against the real difference in Mehl et al., arXiv:2010.07168). So a metal's formation energy can be about 0.1 eV too high for each Sn atom, as our fit to measured intermetallics also finds, with a wide scatter. That changes its energy above the hull only where elemental Sn is a competing phase."], "caution": "Some of these results are doubtful; see the notes after them.", "structure": {"cell": {"a": 3.07, "c": 11.522}, "sites": [["Ag", "2g", 0, 0, 0.3054], ["Ag", "2h", 0.5, 0.5, 0.1395], ["Zn", "1a", 0, 0, 0], ["Sn", "1d", 0.5, 0.5, 0.5]], "relaxed_in": "r²SCAN", "starting_structure": "a calculated one from the Alexandria database"}, "values": {"sites": {"Sn": {"isomer_shift_mm_per_s": 2.52, "quadrupole_splitting_mm_per_s": -0.05}}}, "ground_state": {"method": "r²SCAN", "program": "dft", "energy_above_hull_meV_per_atom": 59, "magnetic_order": "none"}, "notes_on_the_results": {"notes": ["At Sn, a coarser mesh of k-points changes the quadrupole splitting by 0.02 mm/s.", "So its gradient, in 10²¹ V/m², isn't given as a value: Vzz = +0.60 along c and η = 0.", "By Löwdin's projections, Sn's valence shell holds 1.62 s and 2.87 p electrons, of which the p orbital along the axis of Vzz holds 1.11 electrons, and the two across it 0.88 each on average. These counts move charge from anions to cations, so they compare only between sites with like neighbours, and to about 0.03 electron. In our tests such counts followed large changes of a gradient, but not always those of about 10%. In a few test crystals an s electron was worth about +3.6 mm/s of shift, and a p electron −0.4.", "The remaining notes are on the crystal's structure and ground state.", "The crystal's relaxation moved far from the starting structure."]}, "run_times": {"this_property": ["r²SCAN single point with electric field gradients (6 atoms, 3,610 k-points): 15 s on 16 vCPUs (AMD EPYC).", "r²SCAN single point with electric field gradients (6 atoms, 1,734 k-points): 23 s on 4 vCPUs (AMD EPYC).", "r²SCAN single point (6 atoms, 768 k-points): 17 s on 4 vCPUs (AMD EPYC).", "Together these used 6.7 vCPU-minutes."]}}